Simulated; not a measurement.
{"formula": "BaHgF6", "space_group": "R-3m", "property": "Bader charges", "method": {"name": "r²SCAN, with Bader's analysis of the density", "program": "our DFT code", "known_error": "In our tests on over 100 crystals, our DFT code's and VASP's mean charges of an element differed by 0.01 e in the median, and by about 0.3 e at most, in perchlorates, where our DFT code's match a calculation with all the electrons."}, "notes": ["A Bader charge is not an oxidation state: in a salt it's usually smaller, and in an alloy it also counts how the atoms share the space.", "Our own script averages the atoms' charges, and gives any maximum of the density on a bond between two like atoms of a non-metal or metalloid to those atoms.", "The values leave out spin–orbit coupling.", "The remaining notes are on the crystal's structure and ground state.", "The gap of a halide in r²SCAN is typically 25 to 35% too narrow, by our tests.", "r²SCAN can choose the wrong magnetic order, or give one to a crystal that really has none."], "values": {"mean_charges_e": {"Ba": 1.78, "Hg": 1.8, "F": -0.6}, "mean_basin_volumes_Å3": {"Ba": 23.1, "Hg": 14.5, "F": 14.5}}, "structure": {"cell": {"a": 7.605, "c": 7.449}, "sites": [["Ba", "3a", 0, 0, 0], ["Hg", "3b", 0, 0, 0.5], ["F", "18h", 0.1196, 0.8804, 0.6817]], "relaxed_in": "r²SCAN", "starting_structure": "a calculated one from the Alexandria database"}, "ground_state": {"method": "r²SCAN", "program": "our DFT code", "energy_above_hull_meV_per_atom": 0, "magnetic_order": "antiferromagnetic"}, "run_times": {"this_property": ["Our DFT code, r²SCAN single point with Bader charges (32 atoms, 108 k-points, spin-polarised): 15 s on 16 vCPUs (AMD EPYC)."]}}